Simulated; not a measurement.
{"title": "Selective deposition: the packing of a layer of Hhfac [hexafluoroacetylacetone (enol)] on bare Cu(111)", "series": [{"series": "Selective deposition: a layer of Hhfac [hexafluoroacetylacetone (enol)] on each surface", "what_changes": "the surface"}, {"series": "Selective deposition: a layer of each inhibitor on bare Cu(111)", "what_changes": "the inhibitor"}], "layer": "a layer of C₅HO₂F₆ from Hhfac, held by O–Cu bonds", "equation": "Hhfac → C₅HO₂F₆* + ½ H₂", "notation": "A star marks what is bound to the surface.", "method": {"slab": "The slab was cut from the bulk crystal, with 4 atomic layers. The lowest 2 are held at the bulk's places. Its pattern was then repeated in a wider cell. For this record DFT relaxed all but the 54 held atoms of the slab's 108 (Cu₁₀₈), in a periodic cell of 13.08 by 13.08 Å at 120° (1.48 nm²) that is 25 Å high.", "dft": "Plane-wave PAW DFT, with a cutoff of 570 eV (around which the plane waves fade out), a 2×2 mesh of k-points shifted from Γ by 0.5 and 0.5 of a step, Gaussian smearing of 0.2 eV and a dipole correction. Each gas is one molecule in a box, at the same cutoff. Structures were converged on r²SCAN+rVV10's own forces, nearly always to 0.04 eV/Å, and to 0.1 unless a doubt says otherwise, by our optimiser, in which a learned potential only chooses the next point. Each energy is then a single point with a search for lower electronic states, magnetic ones included. The values in optB88-vdW, rev-vdW-DF2 and RPBE are such single points on r²SCAN+rVV10's structures, and not those methods' own minima or saddles. RPBE has no dispersion term, so can put a state that dispersion binds, as it does a large adsorbed molecule, far too high.", "form": "Its form is the product of a first reaction on the clean face: scission of its O–H bond. The hydrogen that it leaves on the face is taken to go as H₂, with no barrier calculated. The fragment may well go on to lose more, which this layer leaves out.", "search": "Molecules were added one at a time, from 501 starts in all, which the potential PET-MAD (PET-MAD-S 1.6, learned from r²SCAN without spin), with D3(BJ) added, relaxed and ranked. The molecules could change their sites, and evenly spaced starts were tried too. The best were also annealed from 450 K with a second learned potential. At each listed coverage DFT took a few steps from the best few of each search, and relaxed the lowest. A lower packing may exist."}, "known_errors": ["This method's transition states missed our check against measurements: r²SCAN+rVV10 put 18 of 19, mostly of small molecules on silicon and metals, lower against the gas than experiments do, and was off by 0.38 eV on average (76% of their mean size, or 3.7 decades in a rate at 250 °C), and rev-vdW-DF2 by 0.30 eV (59%). A second check judged r²SCAN+rVV10's mean errors by pass marks that we fixed beforehand. Its measurements are mostly of small molecules, and its desorptions mostly of weakly bound ones, near 200 K. The 55 free-energy barriers to desorption from metals were 22% off, mostly too high, which passes, but is no better than guessing one value for all (rev-vdW-DF2 was 30% off, mostly too low, and misses). Without Au and Ag r²SCAN+rVV10's error is 32%, which would miss. The 31 on bare oxides and graphite were 18% off, which passes (rev-vdW-DF2 was 29% off, and misses). The 20 prefactors of desorption were 1.5 decades off, mostly too high, which only just passes, but is no better than guessing one value for all. The 16 free-energy barriers to a first reaction on metals were 26% off, mostly too low, which misses (rev-vdW-DF2 was 26% off, mostly too low, and misses). The 14 free-energy barriers to a layer's decomposition on metals were 51% off, mostly too high, which misses, and is no better than guessing one value for all (rev-vdW-DF2 was 50% off, and misses). The worst was four times too high, in a perfect layer that left its fragments no free site, and 3 more layers gave no value. The 10 chances that a precursor reacts at a collision were 4.2 decades off, too high in 8, which misses, and is no better than guessing one value for all (rev-vdW-DF2 was 4.0 decades off, too high in 8, and misses). About half of those references are our estimates from the dose that saturates a face, whereas the calculation is for its best site. The 12 chances that H₂ or CH₄ reacts at a collision with a metal were 1.6 decades off, too high in 12, which passes (rev-vdW-DF2 was 1.0 decades off, too high in 10, and passes). The 43 full layers' densities were 27% off, which misses. On metals the outcome was right for 42 of 43 molecules that react on heating, and 18 of 27 that leave whole, which misses. Another 5 of its slowest cases hadn't ended. No rate was checked for a precursor of Mo, Ru or Hf, on a native oxide, or for any precursor on a layer.", "Of 30 random early layers that were searched again, twice as hard and from another seed, 28 (nine on conductors) were compared in r²SCAN+rVV10, as the other two had since been given another form. The full layer's count changed in 10 (36%), by one molecule in seven and by two in three, so its density is rough. At the same coverage the mean energy of adding moved by 0.05 eV on average (4% of its mean size), either way. The first molecule's moved by over 0.1 eV in five, and by 0.69 eV (32%) at most.", "Every molecule takes one form, that of the first on the clean face, and counts only if it lies about as close to the face as that. Later reactions, such as further bonds to the face or cross-links, are left out, as are the barriers to adding each molecule. The cell holds a whole number of molecules, so the density comes in steps of 0.67 per nm². A real layer has disorder and gaps that so small a cell can't show.", "Energies are electronic ones, extrapolated to no smearing, with no zero-point, thermal or entropy terms and no spin–orbit coupling. They hold for this slab and coverage, and the slab's size wasn't varied for this case.", "These are calculated steps on ideal slabs, and no forecast of whether or where a film grows, even where the methods agree. A rule that we built on such steps called 22 of 50 published cases of selective deposition rightly (44%), where always saying “no selectivity” gets 25."], "coverages": {"about": "An energy of adding is the equation's, for each molecule that was added since the row before, and is negative where that is favourable. Heights are those of each molecule's top atom above the clean face's four highest heavy atoms. The hidden share and the widest opening (a circle's diameter) are of the molecules' van der Waals spheres, seen from straight above. The spacing is the mean distance to the nearest molecule's foot. Charges are Bader's, for each molecule's largest fragment. All but the energies are r²SCAN+rVV10's.", "in_order": [{"molecules": 0, "per_nm2": 0.0, "dipole_e_Å": 0.01, "work_function_eV": 4.95}, {"molecules": 1, "per_nm2": 0.7, "bonds_to_the_face": {"O–Cu": {"for_each_molecule": 4.0, "mean_Å": 2.14}}, "heights_Å": [5.0], "spacing_Å": 13.1, "hidden_share": 0.26, "widest_opening_Å": 9.5, "charge_e": -0.96, "dipole_e_Å": 0.18, "work_function_eV": 4.74}, {"molecules": 2, "per_nm2": 1.3, "bonds_to_the_face": {"O–Cu": {"for_each_molecule": 4.0, "mean_Å": 2.15}}, "heights_Å": [4.9, 5.0], "spacing_Å": 2.9, "hidden_share": 0.51, "widest_opening_Å": 5.3, "charge_e": -0.85, "dipole_e_Å": 0.19, "work_function_eV": 4.73}, {"molecules": 3, "per_nm2": 2.0, "bonds_to_the_face": {"O–Cu": {"for_each_molecule": 3.0, "mean_Å": 2.08}}, "heights_Å": [4.8, 4.8, 4.9], "spacing_Å": 3.1, "hidden_share": 0.79, "widest_opening_Å": 3.1, "charge_e": -0.86, "dipole_e_Å": -0.02, "work_function_eV": 5.0}, {"molecules": 4, "per_nm2": 2.7, "is": "the full layer", "bonds_to_the_face": {"O–Cu": {"for_each_molecule": 2.8, "mean_Å": 2.11}}, "heights_Å": [4.7, 5.0, 5.2, 5.6], "spacing_Å": 4.9, "hidden_share": 0.97, "widest_opening_Å": 0.8, "charge_e": -0.85, "dipole_e_Å": 0.17, "work_function_eV": 4.78}, {"molecules": 5, "per_nm2": 3.4, "is": "one more than the full layer", "bonds_to_the_face": {"O–Cu": {"for_each_molecule": 2.6, "mean_Å": 2.12}}, "heights_Å": [5.1, 5.4, 5.6, 5.7, 6.0], "spacing_Å": 3.9, "hidden_share": 0.99, "widest_opening_Å": 0.5, "charge_e": -0.81, "dipole_e_Å": -0.09, "work_function_eV": 5.09}]}, "full_layer": {"criterion": "By our own criterion the layer is full once further molecules would each gain over 0.5 eV less than the first, on average. That is the least limit that we use.", "molecules": 4, "per_nm2": 2.7, "count_by_each_method_among_the_listed_coverages": {"r²SCAN+rVV10": 4, "rev-vdW-DF2": 4, "optB88-vdW": 4, "RPBE": 3}}, "values": [{"quantity": "the energy of adding the first molecule", "eV": {"r²SCAN+rVV10": -0.8, "rev-vdW-DF2": -0.25, "optB88-vdW": -0.47, "RPBE": 1.11}, "agreement": "The slab's 3 methods with dispersion agree on the sign, and span 0.55 eV, or 69% of r²SCAN+rVV10's value. RPBE, without dispersion, has the opposite sign to r²SCAN+rVV10."}, {"quantity": "the mean energy of adding a molecule, up to the full layer", "eV": {"r²SCAN+rVV10": -0.97, "rev-vdW-DF2": -0.42, "optB88-vdW": -0.77, "RPBE": 1.25}, "agreement": "The slab's 3 methods with dispersion agree on the sign, and span 0.55 eV, or 57% of r²SCAN+rVV10's value. RPBE, without dispersion, has the opposite sign to r²SCAN+rVV10."}], "notes": ["On a 3×3 mesh of k-points, r²SCAN+rVV10 moves the first molecule's energy by +0.00 eV (0%).", "On a 3×3 mesh of k-points, r²SCAN+rVV10 moves the full layer's mean energy by -0.01 eV (1%)."], "structure": {"about": "The full layer as r²SCAN+rVV10 relaxed it, in Å, without the hydrogens on carbon. The vacuum lies along +z.", "cell_in_the_plane": [[13.08, 0.0], [-6.54, 11.33]], "molecules": ["O 2.11 1.24 13.73; C 2.12 1.58 14.97; C 3.21 1.65 15.80; C 4.55 1.41 15.42; O 5.03 1.21 14.29; C 5.57 1.36 16.57; F 5.11 1.89 17.71; F 6.70 1.99 16.26; F 5.87 0.07 16.83; C 0.77 2.03 15.50; F 0.72 2.08 16.83; F 0.51 3.27 15.03; F -0.22 1.23 15.08", "O -0.55 9.49 13.94; C -0.74 8.84 15.00; C 0.17 8.02 15.66; C 1.42 7.70 15.13; O 1.97 8.16 14.09; C 2.23 6.62 15.87; F 3.36 7.16 16.37; F 2.59 5.64 15.02; F 1.57 6.06 16.88; C -2.17 8.85 15.56; F -2.85 9.93 15.15; F -2.83 7.77 15.08; F -2.21 8.80 16.89", "O 3.78 11.05 13.72; C 3.71 10.78 14.97; C 4.61 10.04 15.72; C 5.73 9.41 15.17; O 5.98 9.20 13.96; C 6.84 9.00 16.16; F 6.35 8.61 17.34; F 7.64 10.06 16.39; F 7.59 8.02 15.67; C 2.54 11.46 15.66; F 2.74 12.79 15.66; F 1.41 11.22 14.98; F 2.36 11.06 16.92", "O 6.98 4.01 13.92; C 7.18 4.63 15.02; C 8.38 4.87 15.67; C 9.63 4.45 15.21; O 9.92 3.83 14.16; C 10.85 4.74 16.11; F 11.31 3.60 16.64; F 10.58 5.58 17.12; F 11.84 5.28 15.38; C 5.90 5.19 15.64; F 5.46 6.23 14.89; F 4.93 4.27 15.64; F 6.05 5.63 16.89"], "atoms_of_the_face_that_they_are_bonded_to": "Cu 0.70 1.27 12.14; Cu 2.90 2.55 12.13; Cu 7.25 5.04 12.15; Cu 2.90 -0.07 12.14; Cu 5.07 1.26 12.26; Cu 9.47 3.78 12.21; Cu -1.49 10.03 12.18; Cu 2.89 10.06 12.10; Cu 11.67 0.01 12.13; Cu 2.89 7.50 12.23; Cu 5.08 8.76 12.16"}, "run_times": ["search for a layer's packing with the learned potential PET-MAD and D3(BJ), 5 runs (122 to 178 atoms): 320 to 918 s each on 32 vCPUs (AMD EPYC, Intel Xeon).", "r²SCAN+rVV10 relaxation, with the learned potential PET-MAD choosing the steps, 4 runs (108 to 150 atoms): 113 to 454 s each on 16 vCPUs (AMD EPYC).", "r²SCAN+rVV10 single point, with a search for lower electronic states, 8 runs (108 to 178 atoms): 888 to 1,900 s each on 16 vCPUs (AMD EPYC, Intel Xeon).", "anneals by molecular dynamics, and relaxations with a learned potential, and not DFT, 5 runs (122 to 178 atoms): 50 to 126 s each on one shared H100.", "r²SCAN+rVV10 start of a relaxation, with the learned potential PET-MAD choosing the steps, 25 runs (122 to 178 atoms): 242 to 1,275 s each on 16 vCPUs (AMD EPYC, Intel Xeon).", "r²SCAN+rVV10 relaxation of a molecule in the DFT code, with the learned potential PET-MAD choosing the steps, 2 runs (2 to 15 atoms): 24 to 44 s each on 8 vCPUs (AMD EPYC, Intel Xeon).", "r²SCAN+rVV10 single point of a molecule in the DFT code, with a search for lower electronic states, 2 runs (2 to 15 atoms): 29 to 59 s each on 8 vCPUs (AMD EPYC).", "search for a layer's weakest molecule with the learned potential PET-MAD and D3(BJ) (164 atoms): 173 s on 16 vCPUs (AMD EPYC).", "rev-vdW-DF2 single point, with a search for lower electronic states, 7 runs (108 to 178 atoms): 558 to 1,030 s each on 16 vCPUs (AMD EPYC).", "optB88-vdW single point, with a search for lower electronic states, 7 runs (108 to 178 atoms): 471 to 1,040 s each on 16 vCPUs (AMD EPYC, Intel Xeon).", "RPBE single point, with a search for lower electronic states, 7 runs (108 to 178 atoms): 739 to 1,045 s each on 16 vCPUs (AMD EPYC, Intel Xeon).", "rev-vdW-DF2 single point of a molecule in the DFT code, with a search for lower electronic states, 2 runs (2 to 15 atoms): 18 to 40 s each on 8 vCPUs (AMD EPYC).", "optB88-vdW single point of a molecule in the DFT code, with a search for lower electronic states, 2 runs (2 to 15 atoms): 18 to 43 s each on 8 vCPUs (AMD EPYC, Intel Xeon).", "RPBE single point of a molecule in the DFT code, with a search for lower electronic states, 2 runs (2 to 15 atoms): 11 to 29 s each on 8 vCPUs (AMD EPYC).", "r²SCAN+rVV10 single point, with a search for lower electronic states, 3 runs (108 to 164 atoms): 923 to 1,028 s each on 32 vCPUs (AMD EPYC, Intel Xeon)."]}